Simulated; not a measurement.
{"formula": "Na2BeB2O5", "space_group": "C2/c", "property": "electronic permittivity and Born charges", "method": {"name": "HSE06 perturbation theory, with the ions held, on the structure from r²SCAN", "program": "dft", "known_error": "In our tests of HSE06 on 19 crystals without moments, the electronic permittivity was typically 2% from the measured one, and at worst 35% too low."}, "notes": ["The indices and the reflectance, at normal incidence, hold well below the gap and above the vibrations, and the polarisability is by Clausius and Mossotti's relation. A single permittivity is a mean over directions, and the single index and the reflectance follow from the mean electronic permittivity. The principal indices are listed lowest first, and the birefringence is their spread.", "Tensors have x along a and y in the plane of a and b, and a Born tensor is that of the atom at its site's listed position, with a row for each direction of the field. An element's sites are numbered in the structure's order.", "The structure's stability wasn't tested in HSE06.", "The remaining notes are on the crystal's structure and ground state.", "The gap in r²SCAN is typically 20 to 30% too narrow, by our tests."], "values": {"electronic_permittivity": 2.36, "refractive_index": 1.53, "principal_refractive_indices": [1.466, 1.564, 1.572], "birefringence": 0.106, "reflectance_below_the_gap": 0.045, "electronic_polarisability_Å3_per_formula_unit": 7.63, "electronic_permittivity_tensor": [[2.41, 0, -0.1], [0, 2.47, 0], [-0.1, 0, 2.19]], "born_charges_e": [{"site": "Na", "mean": 1.09, "tensor": [[1.07, 0.02, -0.02], [0.02, 1.09, -0.02], [0, 0.01, 1.13]]}, {"site": "Be", "mean": 1.83, "tensor": [[1.82, 0, 0.26], [0, 2.21, 0], [0.04, 0, 1.44]]}, {"site": "B", "mean": 1.99, "tensor": [[2.35, 0.24, -0.82], [0.39, 2.56, 0.07], [-0.72, 0.19, 1.06]]}, {"site": "O1", "mean": -1.53, "tensor": [[-2.17, 0, 0.88], [0, -1.35, 0], [0.79, 0, -1.06]]}, {"site": "O2", "mean": -1.57, "tensor": [[-1.34, -0.19, 0.18], [-0.25, -2.27, 0.03], [0.18, -0.02, -1.11]]}, {"site": "O3", "mean": -1.66, "tensor": [[-1.9, 0.65, 0.1], [0.63, -1.81, -0.02], [0.13, -0.01, -1.27]]}]}, "structure": {"cell": {"a": 5.782, "b": 8.143, "c": 8.868, "beta": 100.28}, "sites": [["Na", "8f", 0.0148, 0.1948, 0.0749], ["Be", "4e", 0, 0.7904, 0.25], ["B", "8f", 0.1652, 0.4928, 0.6768], ["O", "4e", 0, 0.4267, 0.25], ["O", "8f", 0.1559, 0.3277, 0.6588], ["O", "8f", 0.1697, 0.0888, 0.8722]], "relaxed_in": "r²SCAN", "starting_structure": "a measured one from the Crystallography Open Database"}, "ground_state": {"method": "r²SCAN", "program": "dft", "energy_above_hull_meV_per_atom": 0, "magnetic_order": "none"}, "run_times": {"this_property": ["HSE06 single point (20 atoms, 12 k-points): 10 s on 16 vCPUs (AMD EPYC).", "HSE06 DFPT permittivity and Born charges with their ground state (20 atoms, 12 k-points, further k-points of its own for the field's response): 35 s on 16 vCPUs (Intel Xeon).", "Together these used 12 vCPU-minutes."]}}